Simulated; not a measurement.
{"formula": "C17H13F3O2S", "space_group": "P-1", "property": "effective masses", "method": {"name": "r²SCAN+rVV10 without spin–orbit coupling or phonons, as the bare bands' conductivity masses, averaged over each edge's carriers at 300 K", "program": "The DFT code and BoltzTraP2 26.3.1"}, "notes": ["A carrier's mass is the harmonic mean over directions.", "The distance to the next band is the least at one k-point, among the states within 0.1 eV of the edge.", "A density-of-states mass gives the effective density of states at 300 K, and can lie under the conductivity mass where a band isn't parabolic.", "Coordinates of k are in the reciprocal axes of the conventional cell.", "The remaining notes are on the crystal's structure and ground state.", "In a crystal of molecules, the gap in r²SCAN+rVV10 was typically 35 to 45% narrower than by G₀W₀ in our tests."], "values": {"electron_mass_mₑ": 3.2, "electron_masses_by_direction_mₑ": {"at 24° from a": 2.2, "at 11° from [1−10]": 2.9, "at 7° from c": 7.2}, "electron_density_of_states_mass_mₑ": 2.7, "effective_density_of_conduction_states_at_300_K_per_cm3": 1.1e+20, "conduction_bottom_at": "zone-boundary point k = (0.5, 0.5, 0)", "distance_to_the_next_conduction_band_eV": 0.06, "hole_mass_mₑ": 21, "hole_masses_by_direction_mₑ": {"at 13° from b": 14, "at 19° from [101]": 25, "at 20° from the normal to the bc plane": 34}, "hole_density_of_states_mass_mₑ": 9.2, "effective_density_of_valence_states_at_300_K_per_cm3": 7e+20, "valence_top_at": "Γ", "distance_to_the_next_valence_band_eV": 0.0}, "structure": {"cell": {"a": 6.083, "b": 9.747, "c": 13.046, "alpha": 76.27, "beta": 86.35, "gamma": 88.94}, "sites": [["C", "2i", 0.004, 0.2298, 0.4447], ["C", "2i", 0.0123, 0.0342, 0.8406], ["C", "2i", 0.0225, 0.2195, 0.1302], ["C", "2i", 0.0601, 0.7483, 0.3743], ["C", "2i", 0.0634, 0.2863, 0.528], ["C", "2i", 0.0896, 0.8272, 0.1611], ["C", "2i", 0.1115, 0.0894, 0.1241], ["C", "2i", 0.1755, 0.8588, 0.5438], ["C", "2i", 0.1932, 0.7691, 0.8288], ["C", "2i", 0.2302, 0.0228, 0.8021], ["C", "2i", 0.2391, 0.807, 0.0858], ["C", "2i", 0.2432, 0.836, 0.3646], ["C", "2i", 0.2522, 0.3826, 0.5123], ["C", "2i", 0.2852, 0.6302, 0.8167], ["C", "2i", 0.2998, 0.8906, 0.4479], ["C", "2i", 0.3189, 0.8923, 0.7971], ["C", "2i", 0.3716, 0.6755, 0.0935], ["H", "2i", 0.1014, 0.2575, 0.3703], ["H", "2i", 0.1224, 0.3138, 0.1038], ["H", "2i", 0.2175, 0.9022, 0.609], ["H", "2i", 0.2315, 0.6052, 0.7447], ["H", "2i", 0.2729, 0.8887, 0.0143], ["H", "2i", 0.2809, 0.0829, 0.0945], ["H", "2i", 0.2294, 0.5443, 0.8827], ["H", "2i", 0.3275, 0.1182, 0.7756], ["H", "2i", 0.3418, 0.8608, 0.2906], ["H", "2i", 0.4432, 0.9582, 0.4372], ["H", "2i", 0.4647, 0.6311, 0.8108], ["H", "2i", 0.4883, 0.885, 0.767], ["H", "2i", 0.5082, 0.4509, 0.4252], ["O", "2i", 0.2844, 0.4546, 0.5761], ["O", "2i", 0.3803, 0.3853, 0.427], ["S", "2i", 0.0058, 0.3165, 0.7357], ["F", "2i", 0.2524, 0.5618, 0.0876], ["F", "2i", 0.476, 0.6385, 0.1843], ["F", "2i", 0.4701, 0.3071, 0.986]], "relaxed_in": "r²SCAN+rVV10", "starting_structure": "a measured one from the Crystallography Open Database"}, "ground_state": {"method": "r²SCAN+rVV10", "program": "dft", "energy_above_hull_meV_per_atom": 220, "magnetic_order": "none"}, "notes_on_the_results": {"notes": ["The remaining notes are on the crystal's structure and ground state.", "Its volume ends 6% smaller than in the measured structure from which it began. The calculation leaves out thermal and zero-point expansion."], "on_the_method": {"known_error": "We have no test on crystals of molecules or on bands as narrow as its electrons' and holes', whose masses depend strongly on the functional, and whose real carriers often hop as small polarons."}}, "run_times": {"this_property": ["r²SCAN+rVV10 single point with band energies, 5 runs (72 atoms, 18 k-points): from 19 s (bands at 7 k-points) to 2.2 min (bands at 320 k-points) on 16 vCPUs, summing to 6.2 min.", "BoltzTraP2, band interpolation and Boltzmann transport (72 atoms, 6 bands, 295 irreducible k-points): 3 s on 4 vCPUs (AMD EPYC).", "Together these used 99 vCPU-minutes."]}}